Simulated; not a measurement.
{"formula": "Ba4CuNb3O12", "space_group": "Im-3m", "property": "orbital make-up of the electronic states", "method": {"name": "r²SCAN, with Löwdin's projections of the states", "program": "our DFT code", "known_error": "In our tests on 61 crystals, our DFT code and VASP agreed within 0.05 eV on a centre and 1 point on a share nine times in ten, but another choice of orbitals often changes a share by 10 to 60% of itself, and typically moves a centre by 0.1 eV, or by 0.3 for an early metal's d and 0.7 for a metal's p."}, "notes": ["Our DFT code projects the states on free atoms' orbitals, made orthogonal by Löwdin's method, and our own script averages over energy, so counts and shares are approximate.", "A shell's centre is the mean energy of the middle 80% of its filled states, over all its element's atoms, and its marks are the means around their 10% and 90% points. Its count includes its share of the bonds, so a formally empty shell has one too.", "What a shell has below the lowest energy that is counted, as in the 2s bands of N, O and F, is left out, so its count can be short.", "Energies are from the valence-band top, and states are counted down to −12 eV, or −17 for Ba 5p. A shell may have gaps between its marks, so its centre is a mean and needn't be a level. Weight in a distant band can pull a mark far out, and the centre too.", "The shares of the highest filled and the lowest empty state are means over any states that are degenerate with them. Those within 0.3 eV can differ, since a flatter band nearby can outweigh that state.", "The rest of the states lies in shells that aren't named, such as most elements' outer s, or in no orbital, as between the atoms. Most metals' empty p shells aren't projected on, so their neighbours' counts and shares take in part of that weight.", "The empty d shell of Ba is projected on for the shares, and not for the counts.", "The d shell of Ba is wide enough to take in part of the neighbours' states, so its weight in the filled states can be too high.", "These states are calculated without spin–orbit coupling, which would split Ba 5p.", "The remaining notes are on the crystal's structure and ground state.", "r²SCAN binds monovalent Cu in oxides too weakly against divalent Cu and the metal, by about 0.1 eV for each Cu atom in our test against measurement. So it makes Cu₂O unstable against CuO and Cu, though the real one is stable.", "r²SCAN puts Cu's and Ag's filled d levels too high, so such a compound's gap is typically 0.8 to 1.5 eV too narrow, and can close."], "values": {"filled_shells": {"Ba 5p": {"electrons_per_atom": 5.9, "centre_eV": -13.51, "lower_mark_eV": -13.8, "upper_mark_eV": -12.2}, "Cu 3d": {"electrons_per_atom": 9.7, "centre_eV": -0.93, "lower_mark_eV": -2.9, "upper_mark_eV": -0.2}, "Nb 4d": {"electrons_per_atom": 2.6, "centre_eV": -6.35, "lower_mark_eV": -7.7, "upper_mark_eV": -4.1}, "O 2p": {"electrons_per_atom": 5.0, "centre_eV": -5.01, "lower_mark_eV": -7.0, "upper_mark_eV": -3.6}}, "shares_within_0.3_eV_of_the_valence_band_top_percent": {"Cu 3d": 77, "O 2p": 18, "Nb 4d": 1, "the rest": 3}, "shares_within_0.3_eV_of_the_conduction_band_bottom_percent": {"Nb 4d": 69, "O 2p": 22, "Cu 3d": 4, "Ba 5d": 3, "the rest": 2}, "shares_of_the_highest_filled_state_percent": {"Cu 3d": 74, "O 2p": 23, "the rest": 2}, "shares_of_the_lowest_empty_state_percent": {"Nb 4d": 61, "O 2p": 20, "Cu 3d": 13, "Ba 5d": 5, "the rest": 1}}, "structure": {"cell": {"a": 8.24}, "sites": [["Ba", "8c", 0.25, 0.25, 0.25], ["Cu", "2a", 0, 0, 0], ["Nb", "6b", 0, 0.5, 0.5], ["O", "12d", 0.25, 0, 0.5], ["O", "12e", 0.2681, 0, 0]], "relaxed_in": "r²SCAN", "starting_structure": "a calculated one from the Alexandria database"}, "ground_state": {"method": "r²SCAN", "program": "our DFT code", "energy_above_hull_meV_per_atom": 67, "magnetic_order": "none"}, "notes_on_the_results": {"notes": ["The highest energy at which Ba 5p holds most of the states is −13.17 eV, and the next band begins 4.95 eV above that."]}, "run_times": {"this_property": ["Our DFT code, r²SCAN single point with density of states, 2 runs (20 atoms, 5×5×5 k-mesh, 10×10×10 k-mesh for the density of states): 17 to 20 s each on 16 vCPUs (AMD EPYC).", "Of these, the runs added for the analysis of the shells (methods run: r²SCAN) used 4.5 vCPU-minutes.", "Of these, the runs added for the analysis of the band edges (methods run: r²SCAN) used 5.3 vCPU-minutes.", "A calculation may also rest on runs that weren't added for it."]}}